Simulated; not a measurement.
{"formula": "Rb4IrO4", "space_group": "C2/m", "property": "magnetic ground state among collinear orders", "method": {"name": "r²SCAN", "program": "our DFT code", "known_error": "On insulators without a U in our tests, it told rightly whether a magnet has a net moment or is an antiferromagnet in 124 of 135, missed measured ordered moments by 0.4 μB on average, and gave an order to 9 of 22 that really have none. Its competing phases and elements may have used any of our builds. Put on one zero, their energies agreed within 0.13 meV per atom in nine of ten, but about one magnetic run in fifty ended in another state."}, "notes": ["The moments are spins alone, and a site's is that within a sphere whose radius is about 0.4 of its atom's shortest bond. That holds only a third to three quarters of a 4d or 5d ion's spin.", "The values with spin–orbit coupling rest on a further run, with no atom moved and the spins started along c. All the others leave it out.", "The magnetic orders were compared without spin–orbit coupling, which is strong on Ir, and can change which is lowest."], "caution": "Some of these results are doubtful; see the notes after them.", "structure": {"cell": {"a": 9.687, "b": 6.519, "c": 6.38, "beta": 106.66}, "sites": [["Rb", "4i", 0.1904, 0, 0.5906], ["Rb", "4i", 0.3792, 0, 0.1456], ["Ir", "2a", 0, 0, 0], ["O", "8j", 0.1072, 0.2074, 0.1919]], "relaxed_in": "r²SCAN", "starting_structure": "a calculated one, made by putting other elements into a structure from the Materials Project or the Crystallography Open Database and relaxing it with the learned potential PET-OMat"}, "values": {"magnetic_order": "antiferromagnetic", "kind_of_order_is_decided_in_this_method": true, "net_moment_μB_per_formula_unit": 0.0, "site_moments_μB": {"Ir": [1.17, -1.17], "O": [0.28, -0.28]}, "with_spin_orbit": {"sizes_of_spin_moments_μB": {"Ir": 1.12, "O": 0.26}}, "without_it_on_the_same_k_points": {"sizes_of_spin_moments_μB": {"Ir": 1.17, "O": 0.28}}, "list_of_orders": [{"order": "the ground state's order (spins opposed in half of the Ir–Ir pairs at 5.84 Å and none at 6.38 Å)", "energy_meV_per_magnetic_atom": -2.3}, {"order": "spins opposed in all of the Ir–Ir pairs at 5.84 Å and none at 6.38 Å", "energy_meV_per_magnetic_atom": -2.2}, {"order": "spins opposed in all of the Ir–Ir pairs at 5.84 Å and all at 6.38 Å", "energy_meV_per_magnetic_atom": -2.1}, {"order": "spins opposed in half of the Ir–Ir pairs at 5.84 Å and all at 6.38 Å", "energy_meV_per_magnetic_atom": -2.1}, {"order": "parallel spins", "energy_meV_per_magnetic_atom": 0}]}, "ground_state": {"method": "r²SCAN", "program": "our DFT code", "energy_above_hull_meV_per_atom": 0}, "notes_on_the_results": {"notes": ["By their coarse meshes of k-points, the list's energies can be several meV off.", "An estimate puts this formula's other structure higher. It rests on a stored DFT result in ABINIT's r²SCAN, shifted by a fit to the scale of our DFT code's r²SCAN. Only the shift depends on a structure that a learned potential relaxed.", "Spins are opposed in half of the Ir–Ir pairs at 5.84 Å and in none at 6.38 Å. The spins form alternating (110) layers, 5.3 Å apart.", "This is the lowest state found from seven collinear starts. The list's distances and energies, per Ir, are from rougher runs with fewer k-points, on the structure relaxed from parallel spins. With the full k-points, and relaxed only where that promised a gain, this state lies 2.3 meV per Ir below parallel spins. Relaxing this order promised next to no gain, so its structure is the one to which the parallel start relaxed. The list leaves out further states, from +0.1 up.", "Without a U, the gap in r²SCAN of a compound with moments on an open d shell can be several times too narrow."]}}